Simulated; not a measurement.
{"subject": "Diffusion of one Pt adatom on Au(111) under 3% of biaxial compression", "series": ["Adatoms on Au(111) under 3% of biaxial compression, in which the adatom changes", "Pt adatoms on Au(111), under strain, in which the biaxial strain changes"], "substrate": "The cell has Au₆₄ and one adatom, in 11.25 × 11.25 Å at 60°, and is 22.6 Å high. It was cut from the fcc crystal (a = 4.101 Å in r²SCAN+rVV10), with close-packed rows along x, and its lowest 32 atoms are held. The clean slab was relaxed in each semilocal method, also from one random shake, which found nothing lower by over 0.02 eV. No other reconstruction was tried, whatever the real face does.", "method": {"r²SCAN+rVV10": "Plane-wave PAW in the DFT code, with a cutoff of 570 eV (the middle of a smooth one), 3 × 3 k-points centred on Γ, Gaussian smearing of 0.15 eV extrapolated to zero, and a dipole correction. Sites and saddles were run without spin, unless a test of each found a lower magnetic state. Each site and saddle is converged to 0.03 eV/Å on DFT's own forces, and each saddle's DFT curvature along its path is negative or nearly zero, unless a doubt says otherwise. Forces had an SCF tolerance of 1e-6 eV an atom, which is looser than the default. Each energy had the default, and the program's search for lower electronic states.", "PBEsol": "Converged in the same way at its own lattice constant (-0.4%), with a cutoff of 420 eV. Its points began at r²SCAN+rVV10's, and it had no search of its own for other sites or paths.", "RPBE": "Converged in the same way at its own lattice constant (+2.4%), with a cutoff of 420 eV. r²SCAN+rVV10's points didn't give its barriers, so it had a search of its own, from those paths.", "search": "The learned potential PET-MAD-S v1.6.0, corrected to this case's 11 r²SCAN+rVV10 points, proposed the structures. From 6 unlike places it found 3 sites and traced 3 paths between sites, and 6 exchanges with one surface atom, of which DFT followed the lowest if it came within about 0.6 eV of the hops. Every energy here is DFT's, but which sites a saddle joins, and the stability of each point in other directions, rest on that corrected potential. An exchange that DFT didn't follow can still end far below the adatom's lowest site.", "left_out": "The energies have no zero-point or thermal part, and no spin–orbit coupling. The cell is neutral, and the surface has no defects but those named."}, "known_errors": ["No measurement on a strained, capped, alloyed or partly covered metal was compared. Against 87 measured barriers on flat faces, mostly of metals, r²SCAN+rVV10's median error is 26% (0.08 eV), more often too high than too low, which misses our mark of 20%. Between cases that share an adatom or a substrate and differ by over 0.1 eV, it has the right order in 169 of 186 pairs, with a mean error of 47% of the mean difference. The measurements have errors too, and those of different laboratories sometimes differ severalfold. On the 67 that all three have, the median errors are 25% in r²SCAN+rVV10, 26% in PBEsol and 19% in RPBE.", "Against 26 measured adsorption energies of metal atoms, nearly all on metals, r²SCAN+rVV10's median error is 26% (0.53 eV; always guessing the measured median gives 15%), and it binds too strongly in 21. That misses our mark of 10%.", "A harder search from other starts, begun on another potential, was made for 24 random cases of this sort. It changed none of 31 barriers by over 0.03 eV, and 2 more had a value in only one of the searches. Rearranged structures are only met by chance, and it met one over 0.1 eV below the usual search's lowest in 1 of those cases. In one its lowest site was 1.6 eV (20%) higher.", "In 15 random cases on flat metals, two more layers with a finer k-mesh and more vacuum changed barriers by a mean of 0.01 eV (2% of their mean size) and at most 0.03 eV, and adsorption energies by a mean of 0.04 eV (1% or less of their mean size) and at most 0.14 eV. In 1 case the larger cell gave no barrier. In one more the two cells' lowest sites were unlike structures, 2.8 eV apart.", "In 11 random cases on flat metals, a wider cell changed barriers by a mean of 0.01 eV (3% of their mean size) and at most 0.07 eV, and adsorption energies by a mean of 0.04 eV (1% of their mean size) and at most 0.11 eV. In one more the two cells' lowest sites were unlike structures, 1.1 eV apart."], "meanings": "An adsorption energy is from the clean slab and the free atom, and is negative where the atom binds. A barrier for hopping is the highest saddle on the lowest route that was found from the adatom's lowest site to a copy of it, less that site's energy. A structure counts as rearranged, and not as a site, if an atom of the slab has left its place, or if the adatom lies over 2 Å below where it would touch the slab from above (by covalent radii).", "energies_eV": {"barrier for hopping, in the easiest direction": {"r²SCAN+rVV10": 0.068, "PBEsol": 0.087, "RPBE": 0.081}, "adsorption energy": {"r²SCAN+rVV10": -4.012, "PBEsol": -4.226, "RPBE": -3.188}}, "agreement_between_methods": ["The barrier for hopping spans 0.019 eV among these 3 methods, or 24% of their mean size.", "The adsorption energy spans 1.038 eV among these 3 methods, or 27% of their mean size.", "They agree on the sign of each energy that more than one of them gives."], "rates_per_second": {"about": "At 25, 100, 250 and 400 °C, for crossing one copy of that saddle from the site that its barrier counts from, by transition-state theory with no tunnelling or recrossing. Every method takes r²SCAN+rVV10's prefactors, which treat the adatom alone, on a held slab, as a quantum harmonic oscillator. The prefactors haven't been checked against measurements, and an error of 0.1 eV in a barrier changes a rate 49-fold at 25 °C and 5.6-fold at 400 °C.", "hopping, in the easiest direction": {"prefactor": "2.1e12, 2.1e12, 2.1e12, 2.1e12 (from vibrations of 2.2, 2.2 and 4.2 THz at the site, and 2.4 and 4.2 THz across the saddle)", "note": "The barrier is under 3 kT from 25 °C in r²SCAN+rVV10, and from 100 °C in PBEsol and RPBE. The motion is then no longer by separate hops, and the rate is only a scale.", "r²SCAN+rVV10": "1.5e11, 2.5e11, 4.6e11, 6.4e11", "PBEsol": "7.1e10, 1.4e11, 3.0e11, 4.6e11", "RPBE": "8.9e10, 1.7e11, 3.4e11, 5.1e11", "fastest_over_slowest": "2.1, 1.8, 1.5, 1.4"}}, "routes_in_r²SCAN+rVV10": {"barrier for hopping, in the easiest direction": "Routes of this height span the whole plane. On the corrected potential one of them has 4 moves, of 0.8, 0.8, 0.8 and 0.8 Å, and advances by (2.8, 0.0) Å."}, "sites_and_saddles_in_r²SCAN+rVV10": {"lowest site": {"place": "an fcc hollow (above no atom of the second layer)", "nearest_neighbours_A": "3 Au at 2.60", "height_over_the_clean_slab's_outermost_atom_A": 1.87, "most_displaced_atom_of_the_slab": "Au, by 0.12 Å", "adatom's_Bader_charge_e": -0.13, "adatom's_Hirshfeld_moment_muB": 0.0, "change_in_the_work_function_eV": -0.21, "atoms_around_the_adatom_A": "Pt 0.00 0.00 0.00; Au 0.00 1.71 -1.96; Au 1.48 -0.86 -1.96; Au -1.49 -0.86 -1.96; Au 2.83 1.64 -1.89; Au -2.83 1.64 -1.89; Au 0.00 -3.27 -1.89"}, "saddle of the hop": {"energy_over_the_lowest_site_eV": 0.068, "place": "0.3 Å from an hcp hollow (above an atom of the second layer)", "nearest_neighbours_A": "2 Au at 2.59, 1 Au at 2.66", "height_over_the_clean_slab's_outermost_atom_A": 1.89, "most_displaced_atom_of_the_slab": "Au, by 0.19 Å", "adatom's_Bader_charge_e": -0.13, "adatom's_Hirshfeld_moment_muB": 0.0, "change_in_the_work_function_eV": -0.2, "adatom's_rough_share_of_the_motion_along_the_path": 0.54, "atoms_around_the_adatom_A": "Pt 0.00 0.00 0.00; Au -1.18 1.05 -2.05; Au 0.32 -1.55 -2.05; Au 1.72 0.99 -1.77; Au -2.50 -1.45 -1.81; Au 0.30 3.45 -1.88; Au 3.14 -1.47 -1.88"}, "other site 1": {"energy_over_the_lowest_site_eV": 0.0, "place": "a bridge", "nearest_neighbours_A": "2 Au at 2.58, 1 Au at 2.78, 1 Au at 2.84", "height_over_the_clean_slab's_outermost_atom_A": 1.84, "most_displaced_atom_of_the_slab": "Au, by 0.36 Å", "adatom's_Bader_charge_e": -0.13, "adatom's_Hirshfeld_moment_muB": 0.0, "change_in_the_work_function_eV": -0.17, "atoms_around_the_adatom_A": "Pt 0.00 0.00 0.00; Au -1.54 -0.07 -2.07; Au 1.54 -0.07 -2.07; Au 0.00 2.33 -1.51; Au 0.00 -2.43 -1.48; Au -2.84 2.42 -1.85; Au 2.84 2.42 -1.85"}, "other site 2": {"energy_over_the_lowest_site_eV": 0.061, "place": "an hcp hollow (above an atom of the second layer)", "nearest_neighbours_A": "3 Au at 2.61", "height_over_the_clean_slab's_outermost_atom_A": 1.91, "most_displaced_atom_of_the_slab": "Au, by 0.11 Å", "adatom's_Bader_charge_e": -0.13, "adatom's_Hirshfeld_moment_muB": 0.0, "change_in_the_work_function_eV": -0.21, "atoms_around_the_adatom_A": "Pt 0.00 0.00 0.00; Au 1.46 0.85 -1.99; Au -0.01 -1.70 -1.98; Au -1.48 0.84 -1.98; Au 2.83 -1.64 -1.88; Au -0.01 3.27 -1.88; Au -2.84 -1.64 -1.89"}}, "in_the_other_searches": {"RPBE": {"lowest site": {"place": "a bridge", "nearest_neighbours_A": "2 Au at 2.63, 1 Au at 2.81, 1 Au at 2.86", "size_of_the_adatom's_moment_muB": 0.0}, "saddle of the easiest hop": {"place": "0.3 Å from an hcp hollow (above an atom of the second layer)", "nearest_neighbours_A": "2 Au at 2.64, 1 Au at 2.70", "size_of_the_adatom's_moment_muB": 0.0}}}, "clean_surface": {"work_function_eV": {"r²SCAN+rVV10": 5.29, "PBEsol": 5.27, "RPBE": 5.06}, "top_layer's_d_band_centre_from_the_Fermi_level_eV": {"r²SCAN+rVV10": {"Au": -3.7}}}, "free_atom": {"moment_muB": {"r²SCAN+rVV10": 2.0, "PBEsol": 2.0, "RPBE": 2.0}, "has_fractional_occupations_in": ["PBEsol"]}, "run_times": ["r²SCAN+rVV10 relaxation of a bulk metal in the DFT code (1 atoms): 8 s on 8 vCPUs (AMD EPYC).", "r²SCAN+rVV10 relaxation of a clean slab (64 atoms): 347 s on 16 vCPUs (AMD EPYC).", "search for sites and paths on the learned potential PET-MAD-S v1.6.0 (65 atoms): 247 s on 8 vCPUs (Intel Xeon).", "r²SCAN+rVV10 single points that steer the search in the DFT code, 3 runs (65 atoms): 12 to 17 s each on one H100.", "search for sites and paths on the learned potential PET-MAD-S v1.6.0, corrected to the DFT points so far, 7 runs (65 atoms): 86 to 1,435 s each on 8 vCPUs (AMD EPYC, Intel Xeon).", "r²SCAN+rVV10 points that settle a minimum, and its search for lower states, in the DFT code, 3 runs (65 atoms): 45 to 59 s each on one H100.", "r²SCAN+rVV10 points that settle a saddle, and its search for lower states, in the DFT code, 2 runs (65 atoms): 48 to 61 s each on one H100.", "r²SCAN+rVV10 single point of a clean slab, with the search for lower states, in the DFT code (64 atoms): 30 s on one H100.", "r²SCAN+rVV10 states of a free atom in the DFT code (1 atoms): 323 s on 8 vCPUs (AMD EPYC).", "r²SCAN+rVV10 single points for the adatom's vibrations in the DFT code, 2 runs (65 atoms): 23 to 29 s each on one H100.", "PBEsol relaxation of a bulk metal in the DFT code (1 atoms): 7 s on 8 vCPUs (AMD EPYC).", "PBEsol relaxation of a clean slab, 2 runs (64 atoms): 80 to 748 s each on 16 vCPUs (Intel Xeon).", "PBEsol single point of a clean slab, with the search for lower states, in the DFT code (64 atoms): 280 s on 16 vCPUs (AMD EPYC).", "PBEsol states of a free atom in the DFT code (1 atoms): 16 s on 8 vCPUs (AMD EPYC).", "PBEsol points that settle a minimum, and its search for lower states, in the DFT code, 3 runs (65 atoms): 25 to 41 s each on one H100.", "PBEsol points that settle a saddle, and its search for lower states, in the DFT code, 2 runs (65 atoms): 29 to 37 s each on one H100.", "RPBE relaxation of a bulk metal in the DFT code (1 atoms): 7 s on 8 vCPUs (AMD EPYC).", "RPBE relaxation of a clean slab, 2 runs (64 atoms): 30 to 313 s each on 16 vCPUs (Intel Xeon).", "RPBE single point of a clean slab, with the search for lower states, in the DFT code (64 atoms): 246 s on 16 vCPUs (Intel Xeon).", "RPBE states of a free atom in the DFT code (1 atoms): 24 s on 8 vCPUs (AMD EPYC).", "RPBE points that settle a minimum, and its search for lower states, in the DFT code, 3 runs (65 atoms): 29 to 47 s each on one H100.", "RPBE points that settle a saddle, and its search for lower states, in the DFT code, 2 runs (65 atoms): 43 to 46 s each on one H100.", "RPBE single points that steer the search in the DFT code, 2 runs (65 atoms): 9 to 12 s each on one H100."]}